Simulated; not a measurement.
{"formula": "KHgRuCl6", "space_group": "P312", "property": "electric field gradients and quadrupole couplings", "method": {"name": "r²SCAN+rVV10", "program": "dft", "known_error": "These runs use the DFT code's usual PAW data, as the ground state did."}, "notes": ["The gradients are for atoms at rest. Vzz is the tensor's principal value of largest size. A coupling is the size of eQVzz/h, for the isotope's tabulated quadrupole moment Q (Stone, IAEA, INDC(NDS)-0833, 2021).", "Spin–orbit coupling is left out, which can move the gradients at and beside Hg. In our tests it moved some heavy elements' by next to nothing, and Bi's in Bi₂Se₃ by over half.", "We haven't compared a gradient at Hg with measurement, so the known error doesn't cover it.", "The gradients are those of the magnetic state, whose order, uneven filling of the orbitals or slight distortion can give a site a gradient or an asymmetry that the structure's symmetry forbids. Where it makes a site's atoms differ, the largest is given. An NQR line leaves out the hyperfine field of that order, which would split it.", "The gradient at Ru depends on how its open d shell is filled, which spin–orbit coupling, left out here, can change. In our tests on four salts of Fe with nearly degenerate d orbitals, the splittings were mostly 1.6 to 3 times too large.", "The remaining notes are on the crystal's structure and ground state.", "Without a U, the gap in r²SCAN+rVV10 of a compound with moments on an open d shell can be several times too narrow.", "The magnetic orders were compared without spin–orbit coupling, which is strong on Ru, and can change which is lowest.", "r²SCAN+rVV10 can choose the wrong magnetic order, or give one to a crystal that really has none."], "caution": "Some of these results are doubtful; see the notes after them.", "structure": {"cell": {"a": 6.647, "c": 6.479}, "sites": [["K", "1a", 0, 0, 0], ["Hg", "1d", "1/3", "2/3", 0.5], ["Ru", "1f", "2/3", "1/3", 0.5], ["Cl", "6l", 0.3796, 0.0377, 0.292]], "relaxed_in": "r²SCAN+rVV10", "starting_structure": "a calculated one from the Alexandria database"}, "values": {"sites": {"K": {"Vzz_1e21_V_per_m2": -0.96, "asymmetry": 0.0, "isotope": "39K", "quadrupole_coupling_size_MHz": 1.4, "highest_NQR_line_MHz": 0.7}, "Hg": {"Vzz_1e21_V_per_m2": 9.15, "asymmetry": 0.0, "Vzz_axis": "along c", "isotope": "201Hg", "quadrupole_coupling_size_MHz": 85.7, "highest_NQR_line_MHz": 42.8}, "Ru": {"Vzz_1e21_V_per_m2": 17.8, "asymmetry": 0.07, "isotope": "101Ru", "quadrupole_coupling_size_MHz": 198, "highest_NQR_line_MHz": 59.2}, "Cl": {"Vzz_1e21_V_per_m2": -13.4, "asymmetry": 0.98, "isotope": "35Cl", "quadrupole_coupling_size_MHz": 26.5, "highest_NQR_line_MHz": 15.3}}}, "ground_state": {"method": "r²SCAN+rVV10", "program": "dft", "energy_above_hull_meV_per_atom": 37, "magnetic_order": "antiferromagnetic"}, "notes_on_the_results": {"notes": ["Where the asymmetry is near 1, Vzz's sign and axis say little."]}, "run_times": {"this_property": ["r²SCAN+rVV10 single point with electric field gradients (18 atoms, 256 k-points, spin-polarised): 2.5 min on 16 vCPUs (Intel Xeon)."]}}